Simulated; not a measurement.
{"formula": "Sc4Ni2RuIn", "space_group": "R-3m", "property": "optical response and colour of a metal", "method": {"name": "r²SCAN", "program": "dft", "known_error": "In our tests on 21 metals, its reflectance near 633 nm missed the measured one by 4 percentage points in the median, but by 19 to 28 in copper, TiN and AuAl₂, and in an earlier test by 38 in VN."}, "notes": ["The spectrum is that of independent particles, without local fields or spin–orbit coupling. The free electrons' damping isn't calculated, but taken as 0.1 eV. The transitions between bands are smeared by 0.1 eV, and their lifetimes, which would smooth peaks and dips, are left out.", "A reflectance is a flat surface's at normal incidence, and the colour is that of its mirror reflection in daylight. They and ε are means over polarisations. The film is free-standing and has that mean ε, and the sunlight is AM1.5G. The sphere is far smaller than the wavelength, and a value for a range is a mean over photon energy. The dip is the lowest clear local minimum from 390 to 750 nm, and its place is only rough.", "These are the figures of the magnetic order that is given, and can change much with that order. The plasma energy and colour can be far off if the moments are false.", "The lowest plasmon is taken as the first energy at which ε₁ rises through zero with an ε₂ under 2, or under 5 if that zero is sharp. The strongest peak of energy loss can lie far higher. Over 8 eV ε₁ often grazes zero, so the plasmon can be many eV wide, and another zero could have counted. Its energy hasn't been tested against measurement."], "caution": "The crystal's structure or ground state is in some doubt; see the notes after the results.", "structure": {"cell": {"a": 4.615, "c": 22.898}, "sites": [["Sc", "6c", 0, 0, 0.1154], ["Sc", "6c", 0, 0, 0.3688], ["Ni", "6c", 0, 0, 0.251], ["Ru", "3a", 0, 0, 0], ["In", "3b", 0, 0, 0.5]], "relaxed_in": "r²SCAN", "starting_structure": "a calculated one from the Alexandria database"}, "values": {"unscreened_plasma_energy_of_free_electrons_eV": 3.73, "least_unscreened_plasma_energy_over_polarisations_eV": 3.56, "polarisation_of_plasmon_and_onset": "none, as they are those of the mean ε", "lowest_plasmon_eV": 13.15, "interband_onset_eV": null, "reflectance_percent": {"450 nm": 44, "550 nm": 44, "633 nm": 38, "650 nm": 38}, "permittivity_at_633_nm": {"ε1": 5.2, "ε2": 11}, "dip_in_reflectance": {"wavelength_nm": 670, "reflectance_percent": 37}, "interband_ε2": {"0.5 eV": 86, "0.75 eV": 60, "1 eV": 23, "1.25 eV": 14, "1.5 eV": 9.3, "2 eV": 12, "3 eV": 12, "5 eV": 10}, "colour_CIELAB": {"L*": 71, "a*": -4, "b*": -1, "C*": 4}, "sunlight_absorbed_by_an_opaque_piece_percent": 45, "daylight_through_a_10_nm_film_percent": 31, "width_of_hyperbolic_range_eV": 0.0, "absorption_of_a_small_sphere_in_water_um2_per_um3": {"400 to 700 nm": 15, "700 to 1350 nm": 9.5}, "mean_interband_ε2_from_800_to_2500_nm": 35}, "ground_state": {"method": "r²SCAN", "program": "dft", "energy_above_hull_meV_per_atom": 72, "magnetic_order": "ferromagnetic", "kind_of_order_is_decided_in_this_method": false}, "notes_on_the_results": {"notes": ["The free electrons' plasma energy is 3.73 eV (3.8 across c and 3.6 along c). The mean ε₁ first rises through zero at 1.68 eV, but with an ε₂ of 9.2 that is too damped to count as a plasmon. The lowest zero that is sharp, or has little loss, is the plasmon at 13.15 eV.", "Up to 8 eV, the mean ε₂ of the transitions between bands has a local peak of 16 at 3.6 eV. It is already over 1 at 0.3 eV, the lowest energy that is looked at, so no onset is given. A clear window, in which it stays under 1 just above the plasmon, is looked for only where the plasmon lies under 5 eV.", "At 633 nm, depending on the polarisation, it reflects 36% across c and 42% along c, a contrast of 6 points.", "Between 0.5 and 5 eV, a small sphere of it in water absorbs with its most prominent peak at 1.66 eV, where its cross-section for each volume is 18 μm² per μm³ and ε is −2.6 + 8.2i for the polarisation that absorbs most. By 5 eV that cross-section has risen further, to 52. The sphere's plasmon needs ε₁ near −3.5 and a small ε₂.", "From 1.50 eV to 1.75 eV, ε₁ is negative for one polarisation and positive for another. But to count as hyperbolic it has to be larger in size than ε₂ in both, and no such range is 0.05 eV wide. Within that stretch it comes nearest at 1.65 eV, where ε is −2.9 + 8.3i across c and 3.6 + 11i along c.", "The remaining notes are on the crystal's structure and ground state.", "The magnetic order is undecided, since the lowest states are too close to rank with confidence. DFT often gives a metal weak moments that the real one lacks, so this one's may not be real."]}, "run_times": {"this_property": ["r²SCAN single point with independent-particle optics (8 atoms, 784 k-points, 133 bands, k·p interpolation between the k-points, spin-polarised): 76 s on 16 vCPUs (Intel Xeon)."]}}